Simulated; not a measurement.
{"subject": "GaAs with N on 3.12% of the As sites (6.9×10²⁰ cm⁻³)", "series": ["Dopants on 3.12% of the As sites of GaAs (6.9×10²⁰ cm⁻³)", "N on As in GaAs"], "host": {"name": "GaAs", "space_group": "F-43m", "conventional_vectors_ang": {"a": [5.668, 0.0, 0.0], "b": [0.0, 5.668, 0.0], "c": [0.0, 0.0, 5.668]}, "about": "Its lattice was relaxed beforehand in our DFT code, with r²SCAN.", "conduction_edge_at": "Γ", "valence_edge_at": "Γ"}, "cell": {"about": "One neutral dopant in a periodic cell with the undoped lattice, so the dopants form an ordered array, all of them substitutional, with no pairs, clusters or compensating defects. It doesn't show whether so much can be dissolved, or how much of it would be active in a real sample. In particular, one neutral dopant can't form a negative DX centre by taking another's electron.", "formula": "Ga32As31N", "nearest_dopants_apart_ang": 11.3, "vectors_ang": [[11.336, 0.0, 0.0], [0.0, 11.336, 0.0], [0.0, 0.0, 11.336]]}, "structure": {"method": "r²SCAN in VASP 6.6.1 (our patched build), on a k-mesh of 3×3×3, through Γ, with our own optimiser. PBEsol first relaxed 6 starts with no symmetry in a cell of 64 atoms: the dopant on its site, with its neighbours moved out or in, with a bond broken in either of two ways, and shaken. r²SCAN then relaxed the lowest few there, each with the symmetry that it nearly had, and the best once more with no symmetry and a bond stretched. A form with less symmetry is taken only if it's lower by about 0.03 eV. In r²SCAN, a dopant whose valence differs from the replaced atom's began with a moment, and unless one is given lost it, or was lower without it. A hybrid's own relaxation, which wasn't run, might trap a carrier that this leaves free.", "site": "As site, beside 4 Ga", "point_group": "-43m", "keeps_the_site's_symmetry": true, "dopant's_move_ang": 0.0, "bonds_ang": ["Ga 2.085", "Ga 2.085", "Ga 2.085", "Ga 2.085"], "the_replaced_atom's_bonds_ang": ["Ga 2.454", "Ga 2.454", "Ga 2.454", "Ga 2.454"], "atoms_near_the_dopant_ang": ["N 0.000 0.000 0.000", "Ga 1.204 -1.204 1.204", "Ga 1.204 1.203 -1.204", "Ga -1.204 -1.204 -1.204", "Ga -1.204 1.203 1.204", "As -0.001 2.766 2.766", "As 0.001 2.766 -2.767", "As 0.001 -2.767 2.766", "As -0.001 -2.767 -2.767", "As 2.766 -0.001 2.766", "As 2.766 0.001 -2.767", "As 2.766 2.766 -0.001", "As 2.766 -2.767 0.001", "As -2.767 0.001 2.766", "As -2.767 -0.001 -2.767", "As -2.767 2.766 0.001", "As -2.767 -2.767 -0.001"]}, "lattice_strain": {"method": "r²SCAN in VASP 6.6.1 (our patched build): the doped cell's stress, less the undoped cell's and corrected for the plane waves' cutoff and the forces left on its atoms, over the host's stiffness. This is the strain that would free the cell, to first order, averaged over the dopant's orientations. It includes the free carriers' own effect. The bands below are at the undoped lattice, and the gap's further change is the undoped host's under this strain, in r²SCAN.", "known_error": "Against measured lattices, for 17 dopants in Si, Ge, diamond, GaAs, GaSb and two oxides, the median error in the strain over the dopants' density was 0.25 Å³, or 9%, with every sign right, which passed our check. In those oxides, Nb's in SrTiO₃ was 1% too large, and Sn's in In₂O₃ 37% too small. It has no layered host.", "mean_linear_strain_percent": -0.647, "linear_strain_over_the_dopants'_density_ang3": -9.43, "gap's_further_change_eV": 0.155}, "bands": {"method": "Each method is a self-consistent run in VASP 6.6.1 (our patched build) on the structure above, with a Gaussian smearing of 0.08 eV and no spin–orbit coupling. Our own script unfolds its orbitals by projecting them on the host's Bloch states. A doped cell's band edge is where most of the weight of the host's edge state has gone, so the dopant's own states may lie in the gap beyond it. Where the dopant splits degenerate states, an edge or valley is the mean of those that fold onto one k-point of the cell. Changes are from the same cell with no dopant, and an edge's own shift is against the mean potential at the cores of the host's atoms beyond the dopant's neighbours. A share on an atom is that of the weight within all the atoms' spheres. Carriers count as free where over half of their orbital (or 35%, if that gives a whole number of them) lies on the host's few states nearest the edge, or nearly all on its nearest dozen, and the edge itself holds some. Two filled orbitals that share one such state evenly count as one. The plane waves reach 430 eV, with the PAW files As_GW, Ga_d_GW and N_GW. The array folds host states near the conduction edge onto each other, and the dopant's self-consistent potential mixes them. The scattering potential is the root-mean-square matrix element between those that first become nearly level, about 0.42 eV from the edge and 0.96 Å⁻¹ apart, times the cell's volume. Where a second band is nearly level at the same wavevector, the mean includes the element with it too, which may be zero by symmetry. In the Born approximation the rate of scattering between them goes as its square. It isn't a mobility, and says nothing of scattering between other states. It's left out where the dopant mixes them strongly with further levels.", "known_error": "For 11 isovalent dopants in tetrahedral hosts and In₂O₃, HSE06's change of gap, with the lattice free, always had the measured sign, and a median error of 0.02 eV, or 18% (15 to 34% in the meta-GGAs). It missed our check on the differences between one host's dopants. In our tests on F in ZnO and Al in Si, a cutoff of 620 eV with finer grids moved the meta-GGAs' change of gap, Fermi level and mass by at most 1%. For Al in 54 atoms of Si, a finer k-mesh moved HSE06's by 3%, 1% and under 1%. The array's shape matters. For 147 dopants in two shapes of cell, scaled to one concentration, r²SCAN's change of gap differed by a median of 0.012 eV (28% of it), and for one in ten by over 0.04 eV, or more than its own size. ", "HSE06, a screened hybrid": {"k_mesh": "2×2×2, shifted off Γ", "spin": "It was run without spin.", "outcome": "It gives no free carriers.", "undoped_gap_eV": 1.304, "gap_change_eV": -0.535, "conduction_edge": {"shift_eV": -0.57, "weight_kept_percent": 58, "on_the_dopant_percent": 5.5, "split_between": [{"shift_eV": -0.57, "weight_percent": 58}, {"shift_eV": 0.293, "weight_percent": 33}]}, "valence_edge": {"shift_eV": -0.035, "weight_kept_percent": 95, "on_the_dopant_percent": 1.2}, "gap_between_the_cell's_filled_and_empty_bands_at_the_k_points_run_eV": 0.769, "next_valleys": [{"band": "conduction", "at": "L", "from_the_edge_when_undoped_eV": 0.411, "change_eV": 0.547}], "scattering_potential_for_electrons_eV_ang3": 290.0}, "r²SCAN, a meta-GGA": {"k_mesh": "6×6×6, shifted off Γ", "spin": "It was run without spin.", "outcome": "It gives no free carriers.", "gap_change_eV": -0.529, "conduction_edge": {"shift_eV": -0.566, "weight_kept_percent": 58, "on_the_dopant_percent": 5.4, "split_between": [{"shift_eV": -0.566, "weight_percent": 57}, {"shift_eV": 0.289, "weight_percent": 34}]}, "valence_edge": {"shift_eV": -0.037, "weight_kept_percent": 95, "on_the_dopant_percent": 1.4}, "gap_between_the_cell's_filled_and_empty_bands_at_the_k_points_run_eV": 0.397, "next_valleys": [{"band": "conduction", "at": "L", "from_the_edge_when_undoped_eV": 0.409, "change_eV": 0.541}], "scattering_potential_for_electrons_eV_ang3": 280.0}, "TASK, a meta-GGA made for band gaps": {"k_mesh": "6×6×6, shifted off Γ", "spin": "It was run without spin.", "outcome": "It gives no free carriers.", "gap_change_eV": -0.631, "conduction_edge": {"shift_eV": -0.666, "weight_kept_percent": 52, "on_the_dopant_percent": 5.9, "split_between": [{"shift_eV": -0.666, "weight_percent": 52}, {"shift_eV": 0.24, "weight_percent": 38}]}, "valence_edge": {"shift_eV": -0.034, "weight_kept_percent": 95, "on_the_dopant_percent": 1.3}, "gap_between_the_cell's_filled_and_empty_bands_at_the_k_points_run_eV": 0.918, "next_valleys": [{"band": "conduction", "at": "L", "from_the_edge_when_undoped_eV": 0.337, "change_eV": 0.639}], "scattering_potential_for_electrons_eV_ang3": 310.0}, "LAK, a meta-GGA made for gaps and bonding": {"k_mesh": "6×6×6, shifted off Γ", "spin": "It was run without spin.", "outcome": "It gives no free carriers.", "conduction_edge": {"note": "It isn't well defined, since the dopant spreads its weight over levels that lie well apart.", "split_between": [{"shift_eV": -0.666, "weight_percent": 49}, {"shift_eV": 0.198, "weight_percent": 41}]}, "valence_edge": {"shift_eV": -0.032, "weight_kept_percent": 95, "on_the_dopant_percent": 1.3}, "gap_between_the_cell's_filled_and_empty_bands_at_the_k_points_run_eV": 0.779, "next_valleys": [{"band": "conduction", "at": "L", "from_the_edge_when_undoped_eV": 0.269, "change_eV": null}]}, "agreement": "The methods agree on the number of free carriers. At the undoped lattice the gap narrows in HSE06, r²SCAN and TASK."}, "run_times": ["PBEsol relaxation of a doped cell in VASP, 6 runs (64 atoms): 230 to 674 s each on 8 vCPUs (AMD EPYC).", "r²SCAN relaxation of a doped cell in VASP, 3 runs (64 atoms): 899 to 3,462 s each on 32 vCPUs (AMD EPYC).", "r²SCAN stress of the doped cell in VASP (64 atoms): 1,217 s on 32 vCPUs (AMD EPYC).", "r²SCAN stress of the undoped cell in VASP (64 atoms): 769 s on 32 vCPUs (AMD EPYC).", "r²SCAN bands of the doped cell in VASP (64 atoms): 1,350 s on 32 vCPUs (AMD EPYC).", "r²SCAN bands of the undoped cell in VASP (64 atoms): 1,124 s on 32 vCPUs (AMD EPYC).", "TASK bands of the doped cell in VASP (64 atoms): 1,700 s on 32 vCPUs (AMD EPYC).", "TASK bands of the undoped cell in VASP (64 atoms): 997 s on 32 vCPUs (AMD EPYC).", "LAK bands of the doped cell in VASP (64 atoms): 988 s on 32 vCPUs (AMD EPYC).", "LAK bands of the undoped cell in VASP (64 atoms): 998 s on 32 vCPUs (AMD EPYC).", "HSE06 bands of the doped cell in VASP (64 atoms): 5,208 s on 32 vCPUs (AMD EPYC).", "HSE06 bands of the undoped cell in VASP (64 atoms): 5,250 s on 32 vCPUs (Intel Xeon)."]}